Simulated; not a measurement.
{"formula": "AgTe2Se", "space_group": "I4/mmm", "property": "electric field gradients and quadrupole couplings", "method": {"name": "r²SCAN+rVV10", "program": "dft", "known_error": "In our tests on 74 crystals, 83 quadrupole couplings of various elements lay typically 10% from the measured ones, and within 25% four times in five, though small ones can be far off."}, "notes": ["The gradients are for atoms at rest. Vzz is the tensor's principal value of largest size.", "Spin–orbit coupling is left out, which can move the gradients at and beside Te. In our tests it moved some heavy elements' by next to nothing, and Bi's in Bi₂Se₃ by over half."], "caution": "Some of these results are doubtful; see the notes after them.", "values": {"sites": {"Ag": {"Vzz_1e21_V_per_m2": 1.36, "asymmetry": 0.0, "Vzz_axis": "along c (towards a neighbouring Se)"}, "Te": {"Vzz_1e21_V_per_m2": -39.9, "asymmetry": 0.25}, "Se": {"Vzz_1e21_V_per_m2": -33.2, "asymmetry": 0.0}}}, "structure": {"cell": {"a": 5.788, "c": 6.083}, "sites": [["Ag", "2a", 0, 0, 0], ["Te", "4c", 0, 0.5, 0], ["Se", "2b", 0, 0, 0.5]], "relaxed_in": "r²SCAN+rVV10", "starting_structure": "a calculated one from the Alexandria database"}, "ground_state": {"method": "r²SCAN+rVV10", "program": "dft", "energy_above_hull_meV_per_atom": 19, "magnetic_order": "none"}, "notes_on_the_results": {"notes": ["At Ag, a coarser mesh of k-points changes the gradient by 8%.", "By Löwdin's projections, Ag's d orbitals hold 9.86 electrons, and dxy + dx²−y² − (dxz + dyz)/2 − dz² is −0.07, with z along the axis of Vzz. These counts move charge from anions to cations, so they compare only between sites with like neighbours, and to about 0.03 electron. A positive imbalance makes Vzz more positive, but uneven p orbitals, which aren't counted, often outweigh it.", "At Te and Se, a coarser mesh of k-points may change the gradient by up to a quarter, or by 0.04 × 10²¹ V/m² where it is small."]}, "run_times": {"this_property": ["r²SCAN+rVV10 single point with electric field gradients, 2 runs (4 atoms): 10 s (16×16×16 k-mesh) and 15 s (22×22×22 k-mesh) on 16 vCPUs (AMD EPYC).", "r²SCAN+rVV10 single point (4 atoms, 13×13×13 k-mesh): 18 s on 4 vCPUs (AMD EPYC).", "Together these used 7.9 vCPU-minutes."]}}